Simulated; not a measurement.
{"step": "TiI3* → TiI2* + I*", "face": "Ti₅Si₃(0001)", "about": "Part of a network of reactions for the thermal atomic layer deposition of Ti5Si3 on itself. The slab was cut from the crystal at rev-vdW-DF2's lattice (a = 7.444, c = 5.105 Å), and is 7.7 Å thick, with its lowest 53% of atoms held and Si and Ti outermost. In rev-vdW-DF2 it had the lowest surface energy of 13 endings of 3 low-index faces that aren't polar, each in its smallest cell, at chemical potentials midway between those of the film's equilibria with its two neighbouring solids. It's a magnet in rev-vdW-DF2, with up to 0.3 μB on an atom, and the learned potentials that proposed its structures take no spin. In rev-vdW-DF2's tests of this slab with Cl, CO and an adatom, a finer k-mesh than the energies' moved an energy of adsorption by up to 0.005 eV (0.2%), and more held layers by 0.08 eV (3.8%), where the percentages are of those energies' mean size. The moments lie in the slab's held underside, and the calculated crystal has none. They vary by a few μB a cell with the method and the k-mesh, at little cost in energy. r²SCAN+rVV10 would make the clean slab a stronger magnet, and 10 meV an atom lower than without spin, but that state isn't used.", "method": "Plane-wave PAW DFT in our DFT code. rev-vdW-DF2 made the structures and vibrations, from starts that learned potentials proposed, and r²SCAN+rVV10, optB88-vdW and RPBE are single points on those structures. optB88-vdW is close kin to rev-vdW-DF2, so their agreement shows little, and RPBE has no dispersion, so it binds large fragments too weakly. A star marks what is adsorbed. Each fragment is alone in its cell on a clean face, where a film that grows is crowded and rough. Energies are electronic, with no zero-point energy unless they say so. The slab is Ti54Si36, with its lowest 48 atoms held, in a cell of 1.44 nm² by 22.5 Å, with a dipole correction. Its k-mesh is 2×2 shifted for structures and 3×3 shifted for energies, which are extrapolated from a Gaussian smearing of 0.2 eV. Each energy had a search for lower electronic states. rev-vdW-DF2's also tested for a magnet, and the other methods have spin only where it found one. Wavenumbers are with the slab held still, so by the reduced mass the stretch of a bond to one of its atoms is too low, by up to about half where that atom is much the lighter. Reactants and products are each at their lowest found, and apart, from runs that aren't among those timed here. Atoms count as bonded within 1.22 times the sum of their covalent radii plus 0.1 Å, and hollows of different stacking aren't told apart.", "search": "The learned potential PET-MAD began 18 scans and 40 guesses with the bonds half made, and refined the lowest, which it also tried at 24 other places. Another learned potential climbed from 32 copies of the lowest tops. DFT tried 1 of the lowest paths, and a lower one may exist. Moves between sites and conformers are taken to be faster than the step. One calculator jumped between all these structures, which is the likely cause of any warning on its trajectory's energy.", "known_errors": ["Against 15 barriers of small molecules on Ru, Rh, Ir and NiAl, derived from measurements (three are those of functionals that match molecular beams, one of them RPBE), the mean absolute error was 0.41 eV (46% of the mean size) in rev-vdW-DF2, 0.50 (55%) in r²SCAN+rVV10, 0.35 (39%) in optB88-vdW and 0.16 (18%) in RPBE. On average rev-vdW-DF2 put the 7 from the gas 0.56 eV (77%) too low, the 5 splittings on the surface 0.29 eV (31%) too low and the 3 recombinations 0.28 eV (22%) too high. In rev-vdW-DF2, 29 differences between them of over 0.2 eV (0.87 on average) were 58% off, and 86% had the right sign. So rev-vdW-DF2 missed our pass mark (0.2 eV and 25%, with differences under 50% off and 85% right in sign). RPBE met it. Trends between faces are barely tested. No measured case had a halogen, a precursor or a large ligand, or was on Mo or a silicide.", "In all 26 whole reactions that were checked against tabulated enthalpies (of metal halides, carbonyls and RuO₄), all four methods put the way from the gaseous precursor to the film too far uphill, by a mean 1.6 to 1.9 eV a molecule (47% to 57% of the mean size). Their spread doesn't show this error, and how it's shared among the steps is unknown.", "A random 162 steps were searched again on PET-MAD alone, about three times as hard and from another seed. In rev-vdW-DF2 its top was over 0.1 eV lower (about 14% of a typical barrier) in 24, and that much higher in 11. Only 10 of the lower ones were converged saddles that lead to the products, and those were at most 0.5 eV lower.", "As a test of the program alone, VASP made r²SCAN+rVV10 single points on the same structures for 1099 steps of smaller fragments without spin. Its barriers differed from our DFT code's by a mean 0.004 eV (0.6% of their mean size), and by at most 0.03."], "outcome": "The top is a saddle that was converged on DFT's forces, with a negative curvature along its mode. DFT relaxations from its two sides gave the structures before and after it. Those could stop at 0.05 eV/Å, so either may be a shelf and no true minimum. The saddle's mode hardly changes the reacting Ti–I distance, so it's mainly another motion, such as a turn, a slide or an approach to the slab.", "top_above_the_reactants_eV": {"rev-vdW-DF2": 0.04, "r²SCAN+rVV10": 0.05, "optB88-vdW": 0.05, "RPBE": 0.08, "range": "0.04 eV, of values near zero (0.01 eV without RPBE)"}, "reaction_energy_eV": {"rev-vdW-DF2": -0.57, "r²SCAN+rVV10": -0.59, "optB88-vdW": -0.53, "RPBE": -0.5, "range": "0.09 eV, 16% of their mean size (0.06 eV without RPBE)", "signs": "agree"}, "rates": {"about": "By transition-state theory, at kT/h over the highest in free energy of the top and the two sides, with no tunnelling, diffusion or count of equivalent paths. Where two fragments meet, a constant is per site, and is to be multiplied by both coverages. The adsorbate's atoms vibrate harmonically on a rigid slab, with imaginary modes and those under 50 cm⁻¹ raised to that, which understates the entropy of what is loosely bound.", "°C": [200, 300, 400], "forward": {"rev-vdW-DF2_zero_point_change_to_the_top_eV": 0.0, "rev-vdW-DF2_prefactor_over_the_top_at_300_°C_per_s": "1.7e+12", "log10_rate_constant_per_s": {"rev-vdW-DF2": [11.8, 11.9, 12.0], "r²SCAN+rVV10": [11.8, 11.9, 11.9], "optB88-vdW": [11.7, 11.8, 11.9], "RPBE": [11.4, 11.6, 11.7], "range": [0.4, 0.3, 0.3], "range_without_RPBE": [0.1, 0.1, 0.1]}}, "backward": {"rev-vdW-DF2_zero_point_change_to_the_top_eV": -0.01, "rev-vdW-DF2_prefactor_over_the_top_at_300_°C_per_s": "3.0e+12", "log10_rate_constant_per_s": {"rev-vdW-DF2": [6.0, 7.1, 7.9], "r²SCAN+rVV10": [5.8, 7.0, 7.8], "optB88-vdW": [6.4, 7.5, 8.2], "RPBE": [6.4, 7.5, 8.2], "range": [0.6, 0.5, 0.4], "range_without_RPBE": [0.6, 0.5, 0.4]}}}, "in_rev-vdW-DF2": {"apart": {"TiI3*": "Ti to 3 Si and 4 Ti; I to 1 Ti (×3)", "TiI2*": "Ti to 3 Si and 4 Ti; I to 1 Ti (×2)", "I*": "I to 3 Ti"}, "along_the_path": {"before": {"eV_against_the_top_on_the_structures_mesh": -0.04, "parting_Ti1–I2_Å": 2.83, "bonded": "Ti to 3 Si and 4 Ti; I to 1 Ti (×3)"}, "top": {"eV_against_the_top_on_the_structures_mesh": 0.0, "parting_Ti1–I2_Å": 2.93, "bonded": "Ti to 3 Si and 4 Ti; I to 1 Ti (×3)"}, "after": {"eV_against_the_top_on_the_structures_mesh": -0.61, "parting_Ti1–I2_Å": 4.45, "bonded": "Ti to 3 Si and 4 Ti; I to 3 Ti; I to 1 Ti (×2)"}}, "at_the_top": {"bonds_to_the_slab_Å": {"Ti1–Ti(s)": [2.62, 3.12, 3.17, 3.19], "Ti1–Si(s)": [2.72, 2.73, 2.75], "I2–Ti(s)": [2.79], "I3–Ti(s)": [2.81], "I4–Ti(s)": [2.76]}, "own_bonds_Å": {"Ti1–I2": 2.93, "Ti1–I3": 2.82, "Ti1–I4": 2.85}, "bader_charge_e": -0.43, "bader_charges_e": {"Ti1": 1.2, "I2": -0.55, "I3": -0.54, "I4": -0.54}, "work_function_eV": {"clean": 4.54, "with_it": 4.66}, "d_band_centre_of_the_bonded_atoms_when_clean_eV": 1.02, "moment_of_the_cell_μB": {"clean": 2.07, "with_it": 3.95}, "largest_move_of_a_slab_atom_Å": 0.25, "wavenumbers_cm-1": "10i 30 34 52 55 71 96 100 108 161 190 211", "structure_Å": "Ti1 0.00 0.00 1.35; I2 1.53 2.19 2.56; I3 0.46 -2.40 2.76; I4 -2.36 0.77 2.75; Ti(s) 0.03 -0.09 -1.27; Ti(s) 2.16 1.79 -0.12; Ti(s) 0.52 -2.83 -0.01; Ti(s) -2.67 0.88 0.00; Si(s) 2.16 -0.86 -0.06; Si(s) -1.77 -1.51 -0.12; Si(s) -0.41 2.18 -0.24"}}, "doubts": ["Some of these results are doubtful; see the notes after them."], "notes_on_the_results": {"doubts": ["TiI3* has no spin in r²SCAN+rVV10, which would make the slab a stronger magnet. Its energy includes rev-vdW-DF2's change with spin less the clean slab's, of -0.06 eV.", "TiI2* has no spin in r²SCAN+rVV10, which would make the slab a stronger magnet. Its energy includes rev-vdW-DF2's change with spin less the clean slab's, of -0.06 eV.", "I* has no spin in r²SCAN+rVV10, which would make the slab a stronger magnet. Its energy includes rev-vdW-DF2's change with spin less the clean slab's, of -0.03 eV.", "I* had the program's warning on its electronic state: unconfirmed state.", "The top has no spin in r²SCAN+rVV10, which would make the slab a stronger magnet. Its energy includes rev-vdW-DF2's change with spin less the clean slab's, of -0.05 eV."]}, "run_times": ["a search for a fragment's poses with the learned potential PET-MAD (94 atoms): 570 s on 16 vCPUs (AMD EPYC).", "a search for a step's saddles with the learned potential PET-MAD (94 atoms): 929 s on 16 vCPUs (AMD EPYC).", "rev-vdW-DF2 search for a saddle and its ends in our DFT code, with the learned potential PET-MAD choosing the steps (94 atoms): 1,926 s on 16 vCPUs (Intel Xeon).", "rev-vdW-DF2 relaxation of a slab in our DFT code (90 atoms): 360 s on 16 vCPUs (AMD EPYC).", "rev-vdW-DF2 single point on a slab in our DFT code, with a search for lower electronic states, 5 runs (90 to 94 atoms): 112 to 2,087 s each on 16 vCPUs (AMD EPYC, Intel Xeon).", "r²SCAN+rVV10 single point on a slab in our DFT code, with a search for lower electronic states, 2 runs (90 to 94 atoms): 187 to 323 s each on 16 vCPUs (AMD EPYC, Intel Xeon).", "optB88-vdW single point on a slab in our DFT code, with a search for lower electronic states, 2 runs (90 to 94 atoms): 714 to 1,603 s each on 16 vCPUs (AMD EPYC, Intel Xeon).", "RPBE single point on a slab in our DFT code, with a search for lower electronic states, 2 runs (90 to 94 atoms): 572 to 799 s each on 16 vCPUs (AMD EPYC).", "searches for saddles and their ends with a learned potential, and not DFT (94 atoms): 24 s on one shared H100.", "rev-vdW-DF2 force constants of an adsorbate by finite differences in our DFT code (94 atoms): 783 s on 16 vCPUs (AMD EPYC)."]}